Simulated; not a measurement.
{"property": "XPS core-level shifts at a defect", "host": "monoclinic HfO₂", "formula": "HfO2", "space_group": "P2_1/c", "defect": "As on a site of O", "symbol": "As_O(+1)", "charge": 1, "series": ["Core-level shifts of As in monoclinic HfO₂", "Core-level shifts of the host's atoms around a guest on a site of O in monoclinic HfO₂"], "method": "Every value is calculated by DFT, and not measured, in the plane-wave PAW program VASP 6.6.1. The cell has 144 sites, on a lattice from r²SCAN in our DFT code, with one mean-value k-point, a cutoff of 410 eV and the PAW files As_GW, Hf_sv_GW and O. The start is the lowest state of this charge in an earlier search of many sites, shapes and spins, in r²SCAN and HSE06. Its relaxation is in the meta-GGA r²SCAN, as a closed shell. That state's bonds, charges and core levels are used to choose at most three atoms, within 5.5 Å of the defect. On that structure, r²SCAN, the screened hybrid HSE06 and the GGA PBEsol give each one's binding energy as the difference of two total energies (ΔSCF), without and with a whole core hole. Its electron leaves the cell, the valence electrons relax, and the atoms and the other core electrons are held. The hole has no spin, and there is no spin–orbit coupling. Such an energy holds a constant of the PAW file, so only its shift is given, from a reference in the same supercell. Our own code aligns each cell with the perfect one by its far atoms' core levels, and takes out the potential of a charged defect's images, as Kumagai and Oba's point charges (Phys. Rev. B 89, 195205) in the crystal's calculated static permittivity. Bader charges are from critic2, with the smooth valence density summed in the whole density's basins, so they can differ from all-electron ones. The warm-ups start from neutral atoms' density, which in a charged cell draws a harmless warning from VASP's mixer (BRMIX).", "definitions": "A positive shift is to a higher binding energy. It's that between two peaks of one sample, with one Fermi level, in the limit of few defects. A defect that moves the Fermi level also moves all the peaks together, which isn't counted. A charged defect's own potential is counted, with no screening by free carriers or by a nearby defect of the other sign. The initial-state part is from the Kohn–Sham core level in the ground state, and the screening part is the rest, which is negative where the electrons screen the hole better than at the reference. The final state is the one that an SCF with a closed shell reached, and there are no satellites, widths or intensities. Few atoms lie beside a dilute defect, so a shift doesn't show that its peak could be seen. A small v is a vacancy.", "lab_check": "This method missed its lab check, whose mark was a mean miss of 25%. On 36 shifts of a host's atom with one or two known bonds changed, r²SCAN's mean miss was 0.63 eV, or 56% of the measured shifts' mean size (59% in HSE06 and 52% in PBEsol). Of the 34 that were measured at 0.3 eV or more, it gave 33 the right sign and 1 almost no shift, but it gave the smaller shift of Si–H in silicon the wrong sign. All are lines of O, C, Si, Ge or As, so no metal's line was checked, and none was measured at a lone defect in a bulk crystal. They are of the same bond at a surface, at an interface or in a film, where its strain, screening and charge differ. Our shift was too large in 13 of the 14 where our defect was charged (mostly O–H), and too small in 15 of the 22 where it was neutral. On 6 shifts between two forms of a guest, mostly in heavily doped or implanted samples, r²SCAN's mean miss was 2.55 eV (89%), with every sign right. Most of that miss is from two shifts in SiO₂ between forms of opposite charge, which it made about 2.5 times too large.", "known_error": "In our tests in r²SCAN, a cell about twice as large moved 35 shifts at 16 charged defects by a mean 0.02 eV (1.5% of their mean size) and at most 0.08, and 12 shifts at 6 neutral ones by a mean 0.04 eV (6%) and at most 0.15, at a deep defect in silicon. A cutoff of 600 eV with harder PAW files for the light elements moved 20 shifts by a mean 0.01 eV (0.7%). Like atoms' core levels in the perfect cells differ by up to 0.04 eV, and mostly by under 0.01, so a shift of under 0.1 eV means little. Searching 47 defects again, with three times the random moves, found a state that was over 0.1 eV lower at 5 of their 154 stable charges (3%), all in oxides.", "notes": ["This PAW file for As freezes the shallow 3d shell that holds the hole, which can put its shifts off, above all beside O or F. ", "In our tests on a few gas molecules, this PAW file for Hf, with its frozen core, made Hf 4f shifts from the HfO₂ molecule's line about 0.3 eV (19%) larger than all-electron ΔSCF's in PySCF."], "lines": [{"line": "As 3d", "atom": "As1", "which": "the defect's own As", "neighbours_in_r²SCAN": "2 O at 1.98 to 2.49 Å and 3 Hf at 2.50 to 2.61 Å", "Bader_charge_in_r²SCAN_e": -0.34, "against": "the line of As_Hf(+1) in the same crystal", "shift_eV": {"r²SCAN": -4.16, "HSE06": -4.15, "PBEsol": -3.73}, "agreement_between_methods": "The three methods agree on the sign. They span 0.43 eV, or 11% of their mean size.", "parts_in_r²SCAN_eV": {"initial_state": -4.17, "screening": 0.01}, "alignment_and_images_included_in_r²SCAN_eV": 0.14, "reference_sites_in_r²SCAN": [{"neighbours": "6 O at 1.81 to 2.04 Å", "Bader_charge_e": 2.66}]}, {"line": "Hf 4f", "atom": "Hf5", "which": "the Hf whose bonds the defect changes most, or one of several such, which is on or near a site of its own, 2.4 Å from the nearest part of the defect", "neighbours_in_r²SCAN": "6 O at 2.08 to 2.23 Å and 1 As at 2.50 Å", "Bader_charge_in_r²SCAN_e": 2.48, "against": "the line of Hf in the perfect crystal", "note": "With the hole the far atoms feel only part of the charge that they do of a hole in the perfect crystal (69% in r²SCAN and 67% in PBEsol). So some charge may have fallen towards that hole, or another final state may lie close by, and this shift is less sure.", "shift_eV": {"r²SCAN": -0.34, "HSE06": -0.33, "PBEsol": -0.3}, "agreement_between_methods": "The three methods agree on the sign. They span 0.04 eV, or 12% of their mean size.", "parts_in_r²SCAN_eV": {"initial_state": -0.02, "screening": -0.32}, "alignment_and_images_included_in_r²SCAN_eV": 0.26, "reference_sites_in_r²SCAN": [{"neighbours": "7 O at 2.04 to 2.25 Å", "Bader_charge_e": 2.65}]}, {"line": "O 1s", "atom": "O2", "which": "the O whose bonds the defect changes most, or one of several such, which is on or near a site of its own, 2.0 Å from the nearest part of the defect", "neighbours_in_r²SCAN": "1 As at 1.98 Å and 3 Hf at 2.09 to 2.21 Å", "Bader_charge_in_r²SCAN_e": -1.25, "against": "the line of O on the same kind of site in the perfect crystal", "shift_eV": {"r²SCAN": 0.93, "HSE06": 0.96, "PBEsol": 0.91}, "shift_from_the_mean_line_of_all_its_sites_eV": {"r²SCAN": 0.69, "HSE06": 0.7, "PBEsol": 0.68}, "agreement_between_methods": "The three methods agree on the sign. They span 0.05 eV, or 5% of their mean size.", "parts_in_r²SCAN_eV": {"initial_state": 1.32, "screening": -0.39}, "alignment_and_images_included_in_r²SCAN_eV": 0.26, "reference_sites_in_r²SCAN": [{"share": 0.5, "neighbours": "4 Hf at 2.14 to 2.25 Å", "Bader_charge_e": -1.35, "shift_from_the_mean_eV": 0.24}, {"is_this_atom's": true, "share": 0.5, "neighbours": "3 Hf at 2.04 to 2.14 Å", "Bader_charge_e": -1.29, "shift_from_the_mean_eV": -0.24}]}], "structure_in_r²SCAN": {"shape": "One As lies between the sites, with 2 O at 1.98 to 2.49 Å and 3 Hf at 2.50 to 2.61 Å. A 3-fold site of O is empty, 1.31 Å from the As. The empty site of O is of kind 2 of 2, which has 3 Hf at 2.04 to 2.14 Å in the perfect crystal.", "largest_force_eV_per_Å": 0.03, "triplet_above_the_closed_shell_at_this_structure_and_k_point_eV": 1.96, "nearest_and_most_shifted_atoms": {"columns": "atom, x, y and z (Å from the defect's middle), Bader charge (e), and initial-state shift (eV; As 3d, Hf 4f and O 1s) from its own site in the perfect crystal, or for one of the defect's own atoms from its reference", "rows": ["As1 -0.102 0.263 0.589 -0.34 -4.17", "O2 -0.307 -1.166 1.946 -1.25 +1.32", "Hf3 -0.663 0.421 -2.539 +2.60 +0.45", "Hf4 -1.257 -1.984 0.124 +2.49 +0.14", "Hf5 2.156 0.867 -0.306 +2.48 -0.02", "O6 -2.115 -0.796 -1.511 -1.36 +0.42", "O7 1.118 1.369 -2.126 -1.31 +0.35", "O8 0.812 2.551 0.258 -1.29 +0.08", "Hf9 -1.548 0.465 2.748 +2.57 +0.16", "O10 0.514 -1.135 -3.107 -1.31 +0.29", "O11 0.631 -2.820 0.330 -1.31 +0.26", "O12 0.176 1.575 3.079 -1.29 +0.17", "O13 -2.255 1.951 1.357 -1.35 +0.03", "O14 -1.656 1.904 -1.260 -1.36 +0.35", "O15 -2.755 -0.721 1.146 -1.35 +0.07", "O16 2.591 -0.672 1.084 -1.34 +0.27", "O17 3.041 1.875 1.317 -1.34 +0.40", "O18 -1.775 -3.341 -1.316 -1.34 +0.35", "O19 -1.279 1.850 -3.892 -1.34 +0.38", "O20 3.526 2.030 -1.353 -1.34 +0.35", "O21 -2.189 -3.370 1.339 -1.33 +0.48"]}, "references": {"As_Hf(+1)": "One As lies on a 7-fold site of Hf, with 6 O at 1.81 to 2.04 Å."}, "primitive_cell_Å": ["5.1136 0.0000 -0.0068", "0.0000 5.1816 0.0000", "-0.8647 0.0000 5.2237"], "supercell_matrix": [[-1, 2, -1], [1, 2, 1], [2, -1, -1]], "nearest_image_Å": 12.4}, "run_times": ["r²SCAN relaxation in VASP, with core levels and a triplet's single point, 2 runs (144 atoms): 1,153 to 1,531 s each on 16 vCPUs (AMD EPYC).", "r²SCAN relaxation of the perfect cell in VASP, with core levels and Bader charges (144 atoms): 341 s on 16 vCPUs (AMD EPYC).", "r²SCAN single point in VASP, and its Bader charges in critic2, 3 runs (144 atoms): 274 to 449 s each on 16 vCPUs (AMD EPYC).", "r²SCAN single points without a core hole and with each, in VASP, from a semilocal warm-up, 4 runs (144 atoms): 549 to 1,162 s each on 16 vCPUs (AMD EPYC).", "HSE06 single point without a core hole, in VASP, from a semilocal warm-up, 3 runs (144 atoms): 1,096 to 1,993 s each on 16 vCPUs (AMD EPYC, Intel Xeon).", "HSE06 single point with a core hole, in VASP, from a semilocal warm-up, 7 runs (144 atoms): 1,005 to 1,667 s each on 16 vCPUs (AMD EPYC, Intel Xeon).", "PBEsol single points without a core hole and with each, in VASP, from a semilocal warm-up, 4 runs (144 atoms): 261 to 549 s each on 16 vCPUs (AMD EPYC).", "PBEsol single point without a core hole, in VASP, from a semilocal warm-up (144 atoms): 222 s on 16 vCPUs (AMD EPYC)."]}